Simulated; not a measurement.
{"formula": "UHf3N4", "space_group": "R-3m", "property": "band gap", "method": {"name": "HSE06, without phonons or spin–orbit coupling", "program": "dft", "known_error": "In our tests HSE06 left no gap in two magnets that are measured to have one of about 1 eV or more."}, "notes": ["The calculation keeps the crystal's symmetry, so it could miss a gap that needs orbitals or charges to order, or atoms to pair.", "The remaining notes are on the crystal's structure and ground state.", "A partly filled 5f shell has several states in r²SCAN, and a calculation can end in one that is up to 0.1 eV per atom above the lowest, with another gap and another ranking of the magnetic orders. In our tests, r²SCAN's volumes for metals with moments on uranium ran from 4% too small to 7% too large. In our tests against measurement, r²SCAN bound U₂N₃ too strongly, by 0.12 to 0.15 eV per atom, though it had UN's formation energy right.", "DFT can miss strong correlation in the 5f bands of uranium, so the real states at the Fermi level may be quite different.", "r²SCAN can give a metal moments that are too large, or that the real one lacks, and can choose the wrong order."], "caution": "Some of these results are doubtful; see the notes after them.", "structure": {"cell": {"a": 3.226, "c": 32.808}, "sites": [["U", "3a", 0, 0, 0], ["Hf", "3b", 0, 0, 0.5], ["Hf", "6c", 0, 0, 0.2469], ["N", "6c", 0, 0, 0.1273], ["N", "6c", 0, 0, 0.3834]], "relaxed_in": "r²SCAN", "starting_structure": "a calculated one, made by putting other elements into a structure from the Materials Project or the Crystallography Open Database and relaxing it with the learned potential PET-OMat"}, "values": {"band_gap_eV": 0.0}, "ground_state": {"method": "r²SCAN", "program": "dft", "energy_above_hull_meV_per_atom": 12, "band_gap_eV": 0.0, "band_gap_with_spin_orbit_eV": 0.0, "magnetic_order": "ferromagnetic", "kind_of_order_is_decided_in_this_method": false}, "notes_on_the_results": {"notes": ["Neither spin has a gap at the Fermi level in HSE06.", "HSE06's state is the lower of two that were found with the d or f orbitals filled differently, by 3 meV per atom.", "The remaining notes are on the crystal's structure and ground state.", "The ground state's moments on uranium are the spins alone, without the orbital moments that spin–orbit coupling brings. The real moments on uranium, and their order, may be quite different, and in many such metals they vanish.", "The magnetic order is undecided, since the lowest states are too close to rank with confidence."]}, "run_times": {"this_property": ["HSE06 single point with band energies, 4 runs (8 atoms, 169 k-points, bands at 9 k-points, spin-polarised): 4.6 to 36 min each on 16 vCPUs, summing to 61 min.", "PBEsol+U single point, 5 runs (8 atoms, 25 k-points, spin-polarised): 4 to 39 s each on 4 vCPUs (Intel Xeon), summing to 79 s.", "PBEsol+U search for the lowest filling of the orbitals (8 atoms, 25 k-points, spin-polarised, light settings): 12 s on 4 vCPUs (AMD EPYC 9R45).", "Together these used 16 vCPU-hours."]}}